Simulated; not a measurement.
{"formula": "Sr4Se3S", "space_group": "R-3m", "property": "point defect", "of": {"defect": "interstitial S"}, "method": {"name": "r²SCAN+rVV10 supercell at one k-point, searched from several starting structures in PBEsol, corrected for its size, and set against HSE06's band edges", "program": "VASP 6.6.1, with our DFT code for the band edges and the permittivity, and pydefect 0.10.1 for the correction"}, "notes": ["Charges from 0 to −2 were calculated, in a supercell of 56 atoms whose images lie 11.6 Å apart. There, at one mean-value k-point, away from Γ, VASP relaxed nine defect structures with PBEsol, and then, with r²SCAN+rVV10, the best at each charge that the defect held. A relaxation stops, often at its first step in the second functional, once it is predicted to gain under 4 meV more in the first or 8 meV in the second, and that gain is counted. One that runs out of steps may have up to 50 meV left. The size correction (after Kumagai and Oba) uses a static permittivity of 10.2.", "Only its likeliest places were calculated, so a lower one may have been missed. Only the nearest neighbours are listed, so longer bonds may be left out. HSE06 often makes so wide a gap too narrow, by a few tenths of an eV or, in the widest, by over 2 eV, so levels may lie further from one edge or both than is given, and one just inside the true gap may be missed. The edges' error also passes into the formation energies of charged states, and of those with a shallow or localised carrier.", "The remaining notes are on the crystal's structure and ground state.", "The gap in r²SCAN+rVV10 is typically 20 to 30% too narrow, by our tests."], "structure": {"cell": {"a": 4.373, "c": 42.869}, "sites": [["Sr", "6c", 0, 0, 0.127], ["Sr", "6c", 0, 0, 0.3757], ["Se", "3a", 0, 0, 0], ["Se", "6c", 0, 0, 0.2486], ["S", "3b", 0, 0, 0.5]], "relaxed_in": "r²SCAN+rVV10", "starting_structure": "a calculated one from the Materials Project"}, "values": {"host_band_gap_eV": 3.09, "stable_charges": [0, -2], "further_charges_may_be_stable": true, "transition_levels": [{"charges": "0/-2", "above_valence_band_eV": 2.72, "below_conduction_band_eV": 0.37}], "formation_energy_with_fermi_level_at_valence_band_top_eV": {"0": 1.48, "-2": 6.91}, "formation_energy_with_fermi_level_in_mid_gap_eV": 1.48, "growth_for_these_energies": {"favours_the_defect": "most", "chemical_potentials_from_elements_at_0_K_eV": {"S": -0.2}, "in_equilibrium_with": ["elemental Se", "solid SrS from the Materials Project", "solid SrSe from the Materials Project"]}, "opposite_growth": {"chemical_potentials_from_elements_at_0_K_eV": {"S": -4.98}, "in_equilibrium_with": ["elemental Sr", "solid SrS from the Materials Project"], "adds_to_formation_energy_eV": 4.78}}, "ground_state": {"method": "r²SCAN+rVV10", "program": "our DFT code", "energy_above_hull_meV_per_atom": 4, "magnetic_order": "none"}, "notes_on_the_results": {"notes": ["Aligned by the mean electrostatic potential, HSE06's valence-band top lies 0.33 eV below r²SCAN+rVV10's, and its conduction-band bottom 0.19 eV above r²SCAN+rVV10's, whose gap is 2.57 eV with the supercell's settings. Unless it is said below, a deep level stays put while those edges move, so its depth changes by that edge's shift.", "The level (0/−2) takes more than one electron at once (negative U), and there the charge −1 lies 0.27 eV higher with its hole self-trapped (and its self-interaction taken out).", "At a charge of −2, it has 4 Sr at 2.66 to 2.68 Å, 1 Se at 3.11 Å and 3 S at 3.13 Å. At a charge of 0, it has 1 S at 2.08 Å, and one S atom has moved 1.0 Å away from it.", "These energies put the crystal 4 meV per atom above its competing phases of other formulas, which is within the functional's error, so it is taken as level with them, which narrows the chemical potentials' range or fixes them. From its element at 0 K, whatever else that would form, it costs 0.20 eV less.", "The following capture's numbers are only for information, and aren't settled, since one of its two states is never stable. At a charge of −1 the defect can capture an electron from the conduction-band bottom, which frees 0.64 eV. The atoms then move, by 4.5 amu^½ Å in mass-weighted distance, and give 0.64 eV to phonons, which is more than that, so it gives off no light. Of that relaxation, 0.08 eV is the correction for the cell's size, mostly for the ions' polarisation beyond it. The motion and its forces are only those within the cell. By the forces that set off that motion, the phonons' mean energy is 26 meV, and so the Huang–Rhys factor is 24. The two states' parabolas cross 0.00 eV up, which is the classical barrier to capture without light. Any error in HSE06's gap passes into these energies. This capture is at the level (−1/−2), 2.45 eV above the valence-band top and 0.64 eV below the conduction-band bottom. That isn't among the levels above, since the state at a charge of −1 misses being stable by 0.27 eV where it comes nearest. In that state the hole traps itself. 38% of its orbital is on one S, with 35% on one Se and 6% on one Sr nearby. The S's 4 bonds to Sr, of 2.66 to 2.68 Å, lengthen by between 0.02 and 0.20 Å. The S moves 0.39 Å relative to those neighbours.", "No run was made at a positive charge, since the search stops where PBEsol shows no level of the defect's own for more holes, so such a state isn't ruled out.", "With the Fermi level at the valence-band top, the formation energy is 4.46 eV at a charge of −1. By these runs that charge is never stable."], "on_the_method": {"known_error": "This sort of defect wasn't checked systematically, but donors' levels deeper than 0.1 eV were 0.4 eV from measured ones on average, and anion vacancies' 0.6 eV; formation energies were 0.5 eV off for Schottky and Frenkel pairs, nearly all in halides, and a like calculation of neutral oxygen vacancies was 0.8 eV off."}}, "run_times": {"this_property": ["Our DFT code, r²SCAN single point, 2 runs (8 atoms): 5 s (49 k-points) and 12 s (196 k-points) on 4 vCPUs (AMD EPYC).", "Our DFT code, r²SCAN single point with band energies, 2 runs (8 atoms, 49 k-points): 9 s (bands at 9 k-points) and 11 s (bands at 41 k-points) on 4 vCPUs (AMD EPYC).", "Our DFT code, HSE06 single point with band energies (8 atoms, 49 k-points, bands at 1 k-point): 26 s on 16 vCPUs (AMD EPYC).", "Our DFT code, r²SCAN single point with band energies (8 atoms, 100 k-points, bands at 4 k-points): 16 s on 4 vCPUs (Intel Xeon).", "Our DFT code, r²SCAN DFPT Γ-point phonons, permittivity and Born charges with their ground state (8 atoms, 49 k-points, further k-points of its own for the field's response): 14 s on 16 vCPUs (AMD EPYC).", "pydefect, finite-size charge corrections, 13 runs: 2 to 4 s each on 4 vCPUs, summing to 34 s.", "Its runs, timed or not, include those on the perfect crystal, and any on an element, but not those behind its hull of competing phases."]}}